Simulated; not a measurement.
{"formula": "Ba2LaYSe4", "space_group": "P2/m", "property": "Bader charges", "method": {"name": "r²SCAN+rVV10, with Bader's analysis of the density", "program": "our DFT code", "known_error": "In our tests on over 100 crystals, our DFT code's and VASP's mean charges of an element differed by 0.01 e in the median, and by about 0.3 e at most, in perchlorates, where our DFT code's match a calculation with all the electrons."}, "notes": ["A Bader charge is not an oxidation state: in a salt it's usually smaller, and in an alloy it also counts how the atoms share the space.", "Our own script averages the atoms' charges, and gives any maximum of the density on a bond between two like atoms of a non-metal or metalloid to those atoms.", "Electrons between the atoms, as in an electride, count as an atom's unless the density has a maximum there."], "values": {"mean_charges_e": {"Ba": 1.26, "La": 1.65, "Y": 1.84, "Se": -1.5}, "mean_basin_volumes_Å3": {"Ba": 28.1, "La": 23.3, "Y": 16.8, "Se": 36.1}}, "structure": {"cell": {"a": 7.53, "b": 4.338, "c": 7.773, "beta": 108.7}, "sites": [["Ba", "1a", 0, 0, 0], ["Ba", "1e", 0.5, 0.5, 0], ["La", "1f", 0, 0.5, 0.5], ["Y", "1g", 0.5, 0, 0.5], ["Se", "2m", 0.251, 0, 0.723], ["Se", "2n", 0.2701, 0.5, 0.2823]], "relaxed_in": "r²SCAN+rVV10", "starting_structure": "a calculated one from the Alexandria database"}, "ground_state": {"method": "r²SCAN+rVV10", "program": "our DFT code", "energy_above_hull_meV_per_atom": 28, "magnetic_order": "none"}, "run_times": {"this_property": ["Our DFT code, r²SCAN+rVV10 single point with Bader charges (8 atoms, 384 k-points): 16 s on 16 vCPUs (AMD EPYC)."]}}